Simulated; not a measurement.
{"series": "Wet etching by water, with 1 further water molecule: Si–OSiH₃, with OH or OSiH₃ on the centre", "what_changes": "the number of OSiH₃ groups on the centre", "about": "These values are gathered from the members' own records, and the series may have further members that aren't given here. A pair of members is compared in the methods that have both. The methods disagree on it if two put it in opposite orders, each by more than any stated margin, and it's otherwise too close to tell if one is within that margin. Signs are counted likewise. A percentage is null where the mean size is within the margin. Agreement between methods doesn't show that they're right.", "quantities": [{"quantity": "the free-energy barrier at 25 °C, in kJ/mol, as the largest rise from the separate reactants, their complex or an intermediate", "methods_and_checks": ["Each cluster is a free molecule, whose name gives the bond that breaks after a dash, or as atoms 1 and 2 of its SMILES, and one step's rate isn't a film's etch rate. The functionals' values are def2-TZVPD single points by PySCF 2.15.1, in SMD water unless another continuum is named, on B3LYP-D4's structures, which a learned potential proposed, and with B3LYP-D4's vibrations. Any CCSD(T) is Psi4 1.11's DLPNO, with MP2's correction to the basis limit and ωB97M-V's solvation. The separate reactants are the cluster alone, and the etchant with its waters, each at 1 mol/L but for water, which is pure. Every method's barrier is along the path whose top is the lowest found by ωB97M-V, though it may start from a minimum beside that path, and every method's highest free energy is on that same path, which needn't be the lowest by the other methods. These calculations missed their check against measurements. ωB97M-V's barriers are 13 kJ/mol (17%) off on average for molecules in water, and order 49 of 53 clearly different pairs rightly, but its differences are about as far off as the measured ones are large. Against films' etch rates it's 27 kJ/mol (30%) off for Si, Ge and their compounds, and 44 (54%) too low for metals' oxides. It orders only 24 of 35 clear pairs of films rightly, and wrongly makes nitride faster than silica in dilute HF, and Ge slower than Si in H₂O₂."], "members": [{"member": "Si(OH)₃–OSiH₃", "note": "Associative.", "ωB97M-V": 112.5, "PBE0-D3(BJ)": 109.2, "r²SCAN-D4": 100.1, "LC-ωPBE-D3(BJ)": 112.3, "CCSD(T)": 121.7, "ωB97M-V in C-PCM": 117.2}, {"member": "Si(OSiH₃)(OH)₂–OSiH₃", "note": "Associative.", "ωB97M-V": 112.3, "PBE0-D3(BJ)": 108.9, "r²SCAN-D4": 100.4, "LC-ωPBE-D3(BJ)": 111.4, "CCSD(T)": 123.1, "ωB97M-V in C-PCM": 113.0}], "agreement": {"margin": 4.0, "all methods": {"on_each_member's_sign": {"agree": 2, "disagree": 0}, "on_each_pair's_order": {"agree": 0, "disagree": 0, "too_close_to_tell": 1}}, "PBE0-D3(BJ) against ωB97M-V": {"on_each_member's_sign": {"agree": 2, "disagree": 0}, "on_each_pair's_order": {"agree": 0, "disagree": 0, "too_close_to_tell": 1}, "mean_difference": -3.35, "mean_absolute_difference_as_percent_of_the_mean_size": 3.0, "mean_absolute_difference_in_changes_between_members_as_percent_of_their_mean_size": null}, "r²SCAN-D4 against ωB97M-V": {"on_each_member's_sign": {"agree": 2, "disagree": 0}, "on_each_pair's_order": {"agree": 0, "disagree": 0, "too_close_to_tell": 1}, "mean_difference": -12.1, "mean_absolute_difference_as_percent_of_the_mean_size": 10.8, "mean_absolute_difference_in_changes_between_members_as_percent_of_their_mean_size": null}, "LC-ωPBE-D3(BJ) against ωB97M-V": {"on_each_member's_sign": {"agree": 2, "disagree": 0}, "on_each_pair's_order": {"agree": 0, "disagree": 0, "too_close_to_tell": 1}, "mean_difference": -0.55, "mean_absolute_difference_as_percent_of_the_mean_size": 0.5, "mean_absolute_difference_in_changes_between_members_as_percent_of_their_mean_size": null}, "CCSD(T) against ωB97M-V": {"on_each_member's_sign": {"agree": 2, "disagree": 0}, "on_each_pair's_order": {"agree": 0, "disagree": 0, "too_close_to_tell": 1}, "mean_difference": 10.0, "mean_absolute_difference_as_percent_of_the_mean_size": 8.9, "mean_absolute_difference_in_changes_between_members_as_percent_of_their_mean_size": null}, "ωB97M-V in C-PCM against ωB97M-V": {"on_each_member's_sign": {"agree": 2, "disagree": 0}, "on_each_pair's_order": {"agree": 0, "disagree": 0, "too_close_to_tell": 1}, "mean_difference": 2.7, "mean_absolute_difference_as_percent_of_the_mean_size": 2.4, "mean_absolute_difference_in_changes_between_members_as_percent_of_their_mean_size": null}}}, {"quantity": "the path's highest free energy above the separate reactants at 25 °C, in kJ/mol", "methods_and_checks": ["Each cluster is a free molecule, whose name gives the bond that breaks after a dash, or as atoms 1 and 2 of its SMILES, and one step's rate isn't a film's etch rate. The functionals' values are def2-TZVPD single points by PySCF 2.15.1, in SMD water unless another continuum is named, on B3LYP-D4's structures, which a learned potential proposed, and with B3LYP-D4's vibrations. Any CCSD(T) is Psi4 1.11's DLPNO, with MP2's correction to the basis limit and ωB97M-V's solvation. The separate reactants are the cluster alone, and the etchant with its waters, each at 1 mol/L but for water, which is pure. Every method's barrier is along the path whose top is the lowest found by ωB97M-V, though it may start from a minimum beside that path, and every method's highest free energy is on that same path, which needn't be the lowest by the other methods. These calculations missed their check against measurements. ωB97M-V's barriers are 13 kJ/mol (17%) off on average for molecules in water, and order 49 of 53 clearly different pairs rightly, but its differences are about as far off as the measured ones are large. Against films' etch rates it's 27 kJ/mol (30%) off for Si, Ge and their compounds, and 44 (54%) too low for metals' oxides. It orders only 24 of 35 clear pairs of films rightly, and wrongly makes nitride faster than silica in dilute HF, and Ge slower than Si in H₂O₂."], "members": [{"member": "Si(OH)₃–OSiH₃", "ωB97M-V": 112.5, "PBE0-D3(BJ)": 109.2, "r²SCAN-D4": 100.1, "LC-ωPBE-D3(BJ)": 112.3, "CCSD(T)": 121.7, "ωB97M-V in C-PCM": 117.2}, {"member": "Si(OSiH₃)(OH)₂–OSiH₃", "ωB97M-V": 112.3, "PBE0-D3(BJ)": 108.9, "r²SCAN-D4": 100.4, "LC-ωPBE-D3(BJ)": 111.4, "CCSD(T)": 123.1, "ωB97M-V in C-PCM": 113.0}], "agreement": {"margin": 4.0, "all methods": {"on_each_member's_sign": {"agree": 2, "disagree": 0}, "on_each_pair's_order": {"agree": 0, "disagree": 0, "too_close_to_tell": 1}}, "PBE0-D3(BJ) against ωB97M-V": {"on_each_member's_sign": {"agree": 2, "disagree": 0}, "on_each_pair's_order": {"agree": 0, "disagree": 0, "too_close_to_tell": 1}, "mean_difference": -3.35, "mean_absolute_difference_as_percent_of_the_mean_size": 3.0, "mean_absolute_difference_in_changes_between_members_as_percent_of_their_mean_size": null}, "r²SCAN-D4 against ωB97M-V": {"on_each_member's_sign": {"agree": 2, "disagree": 0}, "on_each_pair's_order": {"agree": 0, "disagree": 0, "too_close_to_tell": 1}, "mean_difference": -12.1, "mean_absolute_difference_as_percent_of_the_mean_size": 10.8, "mean_absolute_difference_in_changes_between_members_as_percent_of_their_mean_size": null}, "LC-ωPBE-D3(BJ) against ωB97M-V": {"on_each_member's_sign": {"agree": 2, "disagree": 0}, "on_each_pair's_order": {"agree": 0, "disagree": 0, "too_close_to_tell": 1}, "mean_difference": -0.55, "mean_absolute_difference_as_percent_of_the_mean_size": 0.5, "mean_absolute_difference_in_changes_between_members_as_percent_of_their_mean_size": null}, "CCSD(T) against ωB97M-V": {"on_each_member's_sign": {"agree": 2, "disagree": 0}, "on_each_pair's_order": {"agree": 0, "disagree": 0, "too_close_to_tell": 1}, "mean_difference": 10.0, "mean_absolute_difference_as_percent_of_the_mean_size": 8.9, "mean_absolute_difference_in_changes_between_members_as_percent_of_their_mean_size": null}, "ωB97M-V in C-PCM against ωB97M-V": {"on_each_member's_sign": {"agree": 2, "disagree": 0}, "on_each_pair's_order": {"agree": 0, "disagree": 0, "too_close_to_tell": 1}, "mean_difference": 2.7, "mean_absolute_difference_as_percent_of_the_mean_size": 2.4, "mean_absolute_difference_in_changes_between_members_as_percent_of_their_mean_size": null}}}, {"quantity": "the free energy of the whole reaction with the neutral reagent, between separate molecules with no explicit water at 25 °C, in kJ/mol", "methods_and_checks": ["Each cluster is a free molecule, whose name gives the bond that breaks after a dash, or as atoms 1 and 2 of its SMILES, and one step's rate isn't a film's etch rate. The functionals' values are def2-TZVPD single points by PySCF 2.15.1, in SMD water unless another continuum is named, on B3LYP-D4's structures, which a learned potential proposed, and with B3LYP-D4's vibrations. Any CCSD(T) is Psi4 1.11's DLPNO, with MP2's correction to the basis limit and ωB97M-V's solvation. The separate reactants are the cluster alone, and the etchant with its waters, each at 1 mol/L but for water, which is pure.", "Against eight measured equilibria, ωB97M-V's net reactions are 28 kJ/mol (109%) too favourable for the four in which HF replaces a borate's OH, and 6 (47%) off on average for the rest."], "members": [{"member": "Si(OH)₃–OSiH₃", "ωB97M-V": 4.7, "PBE0-D3(BJ)": 5.0, "r²SCAN-D4": 3.9, "LC-ωPBE-D3(BJ)": 6.6, "CCSD(T)": 7.1, "ωB97M-V in C-PCM": 5.4}, {"member": "Si(OSiH₃)(OH)₂–OSiH₃", "ωB97M-V": 6.2, "PBE0-D3(BJ)": 7.0, "r²SCAN-D4": 5.2, "LC-ωPBE-D3(BJ)": 8.9, "CCSD(T)": 8.4, "ωB97M-V in C-PCM": 6.6}], "agreement": {"margin": 4.0, "all methods": {"on_each_member's_sign": {"agree": 1, "disagree": 0, "too_close_to_tell": 1}, "on_each_pair's_order": {"agree": 0, "disagree": 0, "too_close_to_tell": 1}}, "PBE0-D3(BJ) against ωB97M-V": {"on_each_member's_sign": {"agree": 2, "disagree": 0}, "on_each_pair's_order": {"agree": 0, "disagree": 0, "too_close_to_tell": 1}, "mean_difference": 0.55, "mean_absolute_difference_as_percent_of_the_mean_size": 10.1, "mean_absolute_difference_in_changes_between_members_as_percent_of_their_mean_size": null}, "r²SCAN-D4 against ωB97M-V": {"on_each_member's_sign": {"agree": 1, "disagree": 0, "too_close_to_tell": 1}, "on_each_pair's_order": {"agree": 0, "disagree": 0, "too_close_to_tell": 1}, "mean_difference": -0.9, "mean_absolute_difference_as_percent_of_the_mean_size": 16.5, "mean_absolute_difference_in_changes_between_members_as_percent_of_their_mean_size": null}, "LC-ωPBE-D3(BJ) against ωB97M-V": {"on_each_member's_sign": {"agree": 2, "disagree": 0}, "on_each_pair's_order": {"agree": 0, "disagree": 0, "too_close_to_tell": 1}, "mean_difference": 2.3, "mean_absolute_difference_as_percent_of_the_mean_size": 42.2, "mean_absolute_difference_in_changes_between_members_as_percent_of_their_mean_size": null}, "CCSD(T) against ωB97M-V": {"on_each_member's_sign": {"agree": 2, "disagree": 0}, "on_each_pair's_order": {"agree": 0, "disagree": 0, "too_close_to_tell": 1}, "mean_difference": 2.3, "mean_absolute_difference_as_percent_of_the_mean_size": 42.2, "mean_absolute_difference_in_changes_between_members_as_percent_of_their_mean_size": null}, "ωB97M-V in C-PCM against ωB97M-V": {"on_each_member's_sign": {"agree": 2, "disagree": 0}, "on_each_pair's_order": {"agree": 0, "disagree": 0, "too_close_to_tell": 1}, "mean_difference": 0.55, "mean_absolute_difference_as_percent_of_the_mean_size": 10.1, "mean_absolute_difference_in_changes_between_members_as_percent_of_their_mean_size": null}}}]}